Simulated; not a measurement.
{"material": "P6₃/mmc Mg(0001) on Aem2 Ta₃S₂(010)", "family": "joints between two conductors", "design": {"substrate": "Ta3S2", "film": "Mg", "fit": 1}, "method": "One abrupt interface between two stoichiometric slabs in vacuum, at 0 K, with the film strained to the substrate. Indices are on the axes of each space group's standard setting. Each crystal was relaxed beforehand in r²SCAN+rVV10 in VASP. The learned potential PET-MAD ranked its faces and endings, and with D3 chose the arrangement, and but for magnetic metals and some other magnets set the film's thinning and inner displacements and each slab's far face, which DFT holds as they are. r²SCAN+rVV10 in our DFT code (PAW, 480 eV, dipole correction) relaxed up to 6 Å on each side of the interface, and the same atoms of each slab alone, for up to three pairs of endings. The values are those of the pair with the highest work of separation less the cost of its two cuts, which is the potential's less what the bare slabs gain in DFT.", "check_against_measurements": {"summary": "The works were compared with published values for 30 pairs. The 6 pairs of solid elements, whose values rest on estimated surface energies, were 0.27 J/m² off (root mean square), but the 24 of a metal on a carbide, nitride or boride, mostly measured as liquid drops and then raised by 28% (the median by which the solid metals' calculated surface energies exceed their liquids' measured surface tensions), were 1.3 J/m² too high on average, and their differences hardly beat predicting none (1.15 against 1.26 J/m²). The work functions of 41 faces, nearly all of elements, were 0.31 eV off, and 0.11 eV too low on average. Works between other compounds, and the distance, are unchecked. About a fifth of the library was added after this comparison: most of its magnets, ordered alloys and semimetals, every crystal of over 24 atoms, and those with Pr, Nd or a noble gas.", "properties": {"work of separation": {"bar": "missed, with an error in a change of 1.18 J/m², against a bar of 0.45 and 1.44 for predicting no change", "least_change_taken_as_resolved": "1.45 J/m²"}, "contact potential": {"bar": "missed, with an error in a change of 0.41 eV, against a bar of 0.30 and 0.82 for predicting no change", "least_change_taken_as_resolved": "0.45 eV"}}}, "warnings": ["Nothing tests how far the two crystals would react in time, or whether this interface could be grown. Other faces, endings or oxygen contents can give very different values."], "substrate": {"formula": "Ta3S2", "space_group": "Aem2", "lattice_lengths_A": [7.476, 17.226, 5.619], "face": "(010)", "cells_in_the_ending": 1, "outer_planes_before_relaxing": "S₂, Ta₂S₂ at 1.2 Å, Ta₂ at 2.2 Å", "on_the_relaxed_bare_face": "each element's outermost atom lies at a depth of 0.0 Å for S and 1.3 Å for Ta", "bare_work_function_eV": 4.95}, "film": {"formula": "Mg", "space_group": "P6_3/mmc", "lattice_lengths_A": [3.142, 3.142, 5.236], "face": "(0001)", "cells_in_the_ending": 1, "outer_planes_before_relaxing": "Mg, Mg at 2.6 Å", "note": "The lattice lengths are the unstrained crystal's, and the bare levels the strained film's.", "bare_work_function_eV": 3.86}, "fit": "15 cells of Mg(0001) on 3 of Ta₃S₂(010), with [1-210] along [101], in 126.0 Å² and 195 atoms; the film is strained by +2.1% and −3.7% in the plane and +0.4% along its normal", "values": {"work_of_separation_J_per_m2": 0.64, "shortest_distance_across_A": 2.43, "contact_potential_eV": -1.09}, "standard_errors": {}, "definitions": {"work_of_separation_J_per_m2": "The energy to part the interface into two relaxed slabs, with the film still strained.", "shortest_distance_across_A": "The shortest distance between an atom of the substrate and one of the film.", "contact_potential_eV": "The film's work function less the substrate's, on the bare faces that join."}, "search": ["the learned potential PET-MAD, with D3's dispersion, relaxed 32 placings, and has a work of separation of 0.97 J/m² for this one", "Ta₃S₂ ends, before relaxing and in one cell of its face, in S₂, Ta₂S₂ at 1.2 Å, Ta₂ at 2.2 Å", "Mg ends, before relaxing and in one cell of its face, in Mg, Mg at 2.6 Å"], "other_endings": [], "bonding": "shortest distance across 2.43 Å (Mg–S, the film's atom first); contacts within 1.17 times their covalent radii and 0.7 Å of both atoms' shortest: Mg–S 12.7 per nm² at 2.43–2.86 Å, Mg–Ta 1.6 per nm² at 3.34–3.50 Å", "structure": {"cell_A": [[5.619, 7.476, 0.0], [-11.239, 7.476, 0.0], [0.0, 0.0, 43.2]], "symbols": "S S Ta Ta S S Ta Ta Ta Ta Ta Ta Ta Ta S S Ta Ta S S S S Ta Ta S S Ta Ta Ta Ta Ta Ta Ta Ta S S Ta Ta S S S S Ta Ta S S Ta Ta Ta Ta Ta Ta Ta Ta S S Ta Ta S S S S Ta Ta S S Ta Ta Ta Ta Ta Ta Ta Ta S S Ta Ta S S S S Ta Ta S S Ta Ta Ta Ta Ta Ta Ta Ta S S Ta Ta S S S S Ta Ta S S Ta Ta Ta Ta Ta Ta Ta Ta S S Ta Ta S S Mg Mg Mg Mg Mg Mg Mg Mg Mg Mg Mg Mg Mg Mg Mg Mg Mg Mg Mg Mg Mg Mg Mg Mg Mg Mg Mg Mg Mg Mg Mg Mg Mg Mg Mg Mg Mg Mg Mg Mg Mg Mg Mg Mg Mg Mg Mg Mg Mg Mg Mg Mg Mg Mg Mg Mg Mg Mg Mg Mg Mg Mg Mg Mg Mg Mg Mg Mg Mg Mg Mg Mg Mg Mg Mg", "substrate_atoms": 120, "positions_from_the_learned_potential_A": [[-5.02, 13.79, 7.54], [-2.21, 8.64, 7.55], [-7.04, 6.74, 8.86], [-4.23, 8.21, 8.86], [-2.12, 11.9, 8.83], [-4.92, 10.53, 8.83], [-4.23, 12.85, 9.76], [-1.42, 9.58, 9.76], [5.57, 7.44, 11.23], [-2.86, 7.51, 11.24], [-7.13, 4.89, 11.19], [-4.32, 10.06, 11.19], [-1.37, 9.58, 12.63], [-4.18, 12.85, 12.63], [-4.91, 10.59, 13.5], [-2.1, 11.84, 13.5], [-4.22, 8.26, 13.65], [-7.03, 6.69, 13.65], [-2.11, 8.77, 14.81], [-4.92, 13.66, 14.81], [-7.73, 6.19, 16.2], [-4.92, 8.77, 16.2], [-9.84, 6.69, 17.36], [-1.41, 8.26, 17.36], [-4.91, 11.84, 17.5], [-2.1, 10.59, 17.5], [-6.99, 5.38, 18.38], [-4.18, 9.58, 18.38], [-8.47, 7.43, 19.77], [-5.65, 7.52, 19.78], [-4.34, 12.32, 19.85], [-1.51, 10.11, 19.83], [-4.21, 9.6, 21.23], [-7.0, 5.32, 21.2], [-2.13, 10.56, 22.21], [-4.93, 11.86, 22.26], [-1.38, 8.26, 22.08], [-9.79, 6.7, 22.15], [-4.99, 8.65, 23.46], [-7.73, 6.17, 23.44], [0.6, 6.31, 7.54], [-7.83, 8.64, 7.55], [4.2, 6.74, 8.86], [-9.85, 8.21, 8.86], [-7.74, 11.9, 8.83], [0.7, 3.05, 8.83], [1.39, 5.37, 9.76], [-7.04, 9.58, 9.76], [-0.05, 7.44, 11.23], [-8.48, 7.51, 11.24], [-7.13, 12.36, 11.19], [1.3, 2.59, 11.19], [-6.99, 9.58, 12.63], [1.44, 5.38, 12.63], [0.71, 3.11, 13.5], [-7.72, 11.84, 13.5], [-9.84, 8.26, 13.65], [4.21, 6.69, 13.65], [-7.73, 8.77, 14.81], [0.7, 6.19, 14.81], [3.51, 6.19, 16.2], [0.7, 1.29, 16.2], [1.4, 6.69, 17.36], [-7.03, 8.26, 17.36], [0.71, 4.37, 17.5], [-7.72, 10.59, 17.5], [-6.99, 12.85, 18.38], [1.44, 2.1, 18.38], [2.78, 7.43, 19.78], [-0.03, 0.04, 19.78], [1.31, 4.86, 19.84], [-7.14, 10.1, 19.85], [1.42, 2.14, 21.23], [-7.0, 12.81, 21.23], [-7.72, 10.54, 22.23], [0.72, 4.42, 22.22], [-7.01, 8.2, 22.14], [1.45, 6.75, 22.15], [0.7, 1.2, 23.47], [3.5, 6.32, 23.47], [-5.02, 6.31, 7.54], [3.41, 8.64, 7.55], [-1.42, 6.74, 8.86], [1.39, 8.21, 8.86], [-2.12, 4.42, 8.83], [0.7, 10.53, 8.83], [-4.23, 5.37, 9.76], [-1.42, 2.11, 9.76], [-5.67, 7.44, 11.23], [2.76, 7.51, 11.24], [-1.51, 4.89, 11.19], [1.3, 10.06, 11.19], [-1.37, 2.1, 12.63], [-4.18, 5.38, 12.63], [0.71, 10.59, 13.5], [-2.1, 4.37, 13.5], [1.4, 8.26, 13.65], [-1.41, 6.69, 13.65], [3.51, 8.77, 14.81], [-4.92, 6.19, 14.81], [-2.11, 6.19, 16.2], [0.7, 8.77, 16.2], [-4.22, 6.69, 17.36], [4.21, 8.26, 17.36], [-4.91, 4.37, 17.5], [-2.1, 3.11, 17.5], [-1.37, 5.38, 18.38], [1.44, 9.58, 18.38], [-2.84, 7.43, 19.76], [-0.02, 7.52, 19.76], [-4.31, 4.84, 19.84], [-1.52, 2.64, 19.85], [1.44, 9.63, 21.22], [-1.37, 5.34, 21.22], [-2.11, 3.11, 22.25], [-4.92, 4.4, 22.22], [4.25, 8.26, 22.15], [-4.13, 6.71, 22.15], [0.61, 8.74, 23.46], [-2.02, 6.33, 23.44], [-4.05, 9.07, 35.66], [-5.36, 10.29, 33.03], [-4.05, 9.07, 30.43], [-5.37, 10.39, 27.85], [-3.95, 9.25, 25.58], [-7.04, 9.57, 35.66], [-8.36, 10.79, 33.03], [-7.04, 9.57, 30.43], [-8.35, 10.77, 27.92], [-6.99, 9.74, 25.11], [0.07, 5.58, 35.66], [-1.24, 6.8, 33.03], [0.07, 5.58, 30.43], [-1.2, 6.8, 27.86], [-0.01, 5.46, 25.13], [-2.92, 6.08, 35.66], [-4.24, 7.3, 33.03], [-2.92, 6.08, 30.43], [-4.21, 7.36, 27.91], [-3.07, 5.94, 25.58], [-5.92, 6.58, 35.66], [-7.24, 7.8, 33.03], [-5.92, 6.58, 30.43], [-7.17, 7.86, 27.74], [-5.88, 6.72, 25.15], [-8.92, 7.08, 35.66], [-10.23, 8.3, 33.03], [-8.92, 7.08, 30.43], [-10.21, 8.31, 27.89], [-8.93, 7.26, 25.31], [1.2, 2.59, 35.66], [-0.12, 3.81, 33.03], [1.2, 2.59, 30.43], [-0.14, 3.82, 27.83], [1.21, 2.7, 25.42], [-1.8, 3.09, 35.66], [-3.12, 4.31, 33.03], [-1.8, 3.09, 30.43], [-3.08, 4.22, 27.89], [-1.83, 2.98, 25.12], [-4.8, 3.59, 35.66], [-6.11, 4.81, 33.03], [-4.8, 3.59, 30.43], [-6.02, 4.85, 27.66], [-4.77, 3.59, 24.88], [-2.17, 11.56, 35.66], [-3.49, 12.78, 33.03], [-2.17, 11.56, 30.43], [-3.41, 12.81, 27.76], [-2.09, 11.56, 25.12], [-5.17, 12.06, 35.66], [-6.49, 13.28, 33.03], [-5.17, 12.06, 30.43], [-6.44, 13.3, 27.85], [-5.08, 12.14, 25.07], [4.94, 7.58, 35.66], [3.63, 8.79, 33.03], [4.94, 7.58, 30.43], [3.66, 8.78, 27.81], [4.96, 7.53, 25.31], [1.95, 8.07, 35.66], [0.63, 9.29, 33.03], [1.95, 8.07, 30.43], [0.67, 9.31, 27.81], [2.0, 7.9, 25.33], [-1.05, 8.57, 35.66], [-2.37, 9.79, 33.03], [-1.05, 8.57, 30.43], [-2.29, 9.87, 27.92], [-1.09, 8.55, 25.4], [3.07, 5.08, 35.66], [1.75, 6.3, 33.03], [3.07, 5.08, 30.43], [1.76, 6.28, 27.86], [3.07, 4.97, 25.47]], "relaxed_positions_A": [[-5.02, 13.79, 7.54], [-2.21, 8.64, 7.55], [-7.04, 6.74, 8.86], [-4.23, 8.21, 8.86], [-2.12, 11.9, 8.83], [-4.92, 10.53, 8.83], [-4.23, 12.85, 9.76], [-1.42, 9.58, 9.76], [5.57, 7.44, 11.23], [-2.86, 7.51, 11.24], [-7.13, 4.89, 11.19], [-4.32, 10.06, 11.19], [-1.37, 9.58, 12.63], [-4.18, 12.85, 12.63], [-4.91, 10.59, 13.5], [-2.1, 11.84, 13.5], [-4.22, 8.26, 13.65], [-7.03, 6.69, 13.65], [-2.11, 8.77, 14.81], [-4.92, 13.66, 14.81], [-7.73, 6.19, 16.2], [-4.92, 8.77, 16.2], [-9.84, 6.69, 17.36], [-1.41, 8.26, 17.36], [-4.91, 11.84, 17.5], [-2.1, 10.59, 17.5], [-6.99, 5.38, 18.38], [-4.18, 9.58, 18.38], [-8.45, 7.43, 19.79], [-5.63, 7.51, 19.79], [-4.32, 12.35, 19.84], [-1.5, 10.08, 19.82], [-4.21, 9.6, 21.23], [-7.01, 5.33, 21.21], [-2.14, 10.57, 22.19], [-4.94, 11.85, 22.23], [-1.39, 8.27, 22.13], [-9.8, 6.7, 22.19], [-4.95, 8.68, 23.43], [-7.7, 6.15, 23.43], [0.6, 6.31, 7.54], [-7.83, 8.64, 7.55], [4.2, 6.74, 8.86], [-9.85, 8.21, 8.86], [-7.74, 11.9, 8.83], [0.7, 3.05, 8.83], [1.39, 5.37, 9.76], [-7.04, 9.58, 9.76], [-0.05, 7.44, 11.23], [-8.48, 7.51, 11.24], [-7.13, 12.36, 11.19], [1.3, 2.59, 11.19], [-6.99, 9.58, 12.63], [1.44, 5.38, 12.63], [0.71, 3.11, 13.5], [-7.72, 11.84, 13.5], [-9.84, 8.26, 13.65], [4.21, 6.69, 13.65], [-7.73, 8.77, 14.81], [0.7, 6.19, 14.81], [3.51, 6.19, 16.2], [0.7, 1.29, 16.2], [1.4, 6.69, 17.36], [-7.03, 8.26, 17.36], [0.71, 4.37, 17.5], [-7.72, 10.59, 17.5], [-6.99, 12.85, 18.38], [1.44, 2.1, 18.38], [2.8, 7.44, 19.8], [-0.01, 0.04, 19.8], [1.31, 4.88, 19.83], [-7.13, 10.07, 19.83], [1.42, 2.14, 21.23], [-7.01, 12.82, 21.24], [-7.73, 10.56, 22.2], [0.7, 4.4, 22.21], [-7.01, 8.22, 22.17], [1.44, 6.73, 22.16], [0.72, 1.25, 23.45], [3.51, 6.27, 23.44], [-5.02, 6.31, 7.54], [3.41, 8.64, 7.55], [-1.42, 6.74, 8.86], [1.39, 8.21, 8.86], [-2.12, 4.42, 8.83], [0.7, 10.53, 8.83], [-4.23, 5.37, 9.76], [-1.42, 2.11, 9.76], [-5.67, 7.44, 11.23], [2.76, 7.51, 11.24], [-1.51, 4.89, 11.19], [1.3, 10.06, 11.19], [-1.37, 2.1, 12.63], [-4.18, 5.38, 12.63], [0.71, 10.59, 13.5], [-2.1, 4.37, 13.5], [1.4, 8.26, 13.65], [-1.41, 6.69, 13.65], [3.51, 8.77, 14.81], [-4.92, 6.19, 14.81], [-2.11, 6.19, 16.2], [0.7, 8.77, 16.2], [-4.22, 6.69, 17.36], [4.21, 8.26, 17.36], [-4.91, 4.37, 17.5], [-2.1, 3.11, 17.5], [-1.37, 5.38, 18.38], [1.44, 9.58, 18.38], [-2.82, 7.44, 19.78], [-0.0, 7.52, 19.78], [-4.3, 4.87, 19.83], [-1.5, 2.61, 19.83], [1.43, 9.62, 21.23], [-1.38, 5.35, 21.21], [-2.12, 3.11, 22.23], [-4.94, 4.39, 22.22], [4.24, 8.27, 22.18], [-4.15, 6.7, 22.16], [0.65, 8.75, 23.45], [-2.02, 6.28, 23.41], [-4.01, 9.09, 35.71], [-5.33, 10.3, 33.09], [-4.01, 9.09, 30.49], [-5.35, 10.39, 27.88], [-3.91, 9.24, 25.57], [-7.01, 9.58, 35.71], [-8.32, 10.8, 33.09], [-7.01, 9.58, 30.49], [-8.34, 10.77, 27.98], [-6.98, 9.68, 25.17], [0.11, 5.6, 35.71], [-1.21, 6.81, 33.09], [0.11, 5.6, 30.49], [-1.19, 6.82, 27.89], [0.05, 5.52, 25.14], [-2.89, 6.09, 35.71], [-4.2, 7.31, 33.09], [-2.89, 6.1, 30.49], [-4.2, 7.36, 27.94], [-3.04, 5.99, 25.6], [-5.88, 6.59, 35.71], [-7.2, 7.81, 33.09], [-5.88, 6.59, 30.49], [-7.17, 7.86, 27.81], [-5.85, 6.69, 25.18], [-8.88, 7.09, 35.71], [-10.2, 8.31, 33.09], [-8.88, 7.09, 30.49], [-10.21, 8.32, 27.93], [-8.91, 7.24, 25.34], [1.23, 2.61, 35.71], [-0.08, 3.82, 33.09], [1.24, 2.61, 30.49], [-0.12, 3.84, 27.86], [1.24, 2.68, 25.46], [-1.76, 3.1, 35.71], [-3.08, 4.32, 33.09], [-1.76, 3.1, 30.49], [-3.08, 4.24, 27.92], [-1.8, 2.98, 25.13], [-4.76, 3.6, 35.71], [-6.08, 4.82, 33.09], [-4.76, 3.6, 30.49], [-6.02, 4.84, 27.76], [-4.75, 3.62, 25.0], [-2.14, 11.58, 35.71], [-3.45, 12.8, 33.09], [-2.14, 11.58, 30.49], [-3.41, 12.8, 27.83], [-2.07, 11.58, 25.23], [-5.13, 12.08, 35.71], [-6.45, 13.29, 33.09], [-5.13, 12.08, 30.49], [-6.42, 13.3, 27.9], [-5.05, 12.18, 25.06], [4.98, 7.59, 35.71], [3.66, 8.81, 33.09], [4.98, 7.59, 30.49], [3.68, 8.79, 27.87], [4.98, 7.54, 25.32], [1.98, 8.09, 35.71], [0.67, 9.31, 33.09], [1.98, 8.09, 30.49], [0.68, 9.33, 27.87], [2.03, 7.95, 25.37], [-1.01, 8.59, 35.71], [-2.33, 9.8, 33.09], [-1.01, 8.59, 30.49], [-2.29, 9.86, 27.99], [-1.06, 8.61, 25.42], [3.11, 5.1, 35.71], [1.79, 6.32, 33.09], [3.11, 5.1, 30.49], [1.78, 6.3, 27.91], [3.1, 4.98, 25.52]], "largest_force_eV_per_A": 0.077}, "run_times": ["structure search with the learned potential PET-MAD and D3 (195 atoms): 219 s on 16 vCPUs (AMD EPYC).", "r²SCAN+rVV10 relaxation of a slab in our DFT code, 3 runs (75 to 195 atoms): 57 to 395 s each on 16 vCPUs (AMD EPYC).", "r²SCAN+rVV10 single point of a slab in our DFT code (195 atoms): 303 s on 60 vCPUs (AMD EPYC).", "r²SCAN+rVV10 single point of a slab in our DFT code, 2 runs (75 to 120 atoms): 112 to 264 s each on 16 vCPUs (AMD EPYC, Intel Xeon)."]}